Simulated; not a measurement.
{"formula": "MgBe13", "space_group": "Fm-3c", "property": "orbital make-up of the electronic states", "method": {"name": "r²SCAN, with Löwdin's projections of the states", "program": "our DFT code", "known_error": "In our tests on 61 crystals, our DFT code and VASP agreed within 0.05 eV on a centre and 1 point on a share nine times in ten, but another choice of orbitals often changes a share by 10 to 60% of itself, and typically moves a centre by 0.1 eV, or by 0.3 for an early metal's d and 0.7 for a metal's p."}, "notes": ["Densities of states are of both spins, and are converged to about 5%, except beside narrow peaks and in dips. Those at the Fermi level are averaged over about 0.1 eV, so beside a steep edge they take in its tail."], "structure": {"cell": {"a": 10.084}, "sites": [["Mg", "8a", 0.25, 0.25, 0.25], ["Be", "8b", 0, 0, 0], ["Be", "96i", 0, 0.1126, 0.1777]], "relaxed_in": "r²SCAN", "starting_structure": "a calculated one from the Materials Project"}, "values": {"states_at_the_fermi_level_per_eV_per_atom": 0.1, "mean_states_per_eV_per_atom_in_ranges_from_the_fermi_level": {"−1.5 to 0 eV": 0.1, "−0.3 to 0 eV": 0.091, "0 to 0.3 eV": 0.15, "0 to 1.5 eV": 0.17}}, "ground_state": {"method": "r²SCAN", "program": "our DFT code", "energy_above_hull_meV_per_atom": 0, "magnetic_order": "none"}, "notes_on_the_results": {"notes": ["This analysis names no shell of its elements.", "Within 1.5 eV of the Fermi level the density of states, per eV and atom and averaged over about 0.1 eV, is highest (0.21) at +0.50 eV. It stays above half of that from +0.03 to +1.48 eV. Within 1.5 eV of the Fermi level it is lowest (0.063) at −0.40 eV."]}, "run_times": {"this_property": ["Our DFT code, r²SCAN single point with density of states (28 atoms, 6×6×6 k-mesh, 11×11×11 k-mesh for the density of states): 8 s on 16 vCPUs (AMD EPYC)."]}}